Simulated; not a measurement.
{"formula": "K2Hg2Te2Se", "space_group": "C2/m", "property": "band gap", "method": {"name": "HSE06, without phonons or spin–orbit coupling, but for the values that name the coupling", "program": "dft", "known_error": "In our tests on 150 semiconductors to which it gave 1 to 4 eV, HSE06 missed the measured gap by 0.3 eV on average, and was up to about 1 eV too narrow in ionic ones."}, "notes": ["HSE06's band edges were sought on its k-mesh, at points where the ground state's bands lie at or near their edges, and where its own levels pointed to a narrower gap. So a place that symmetry doesn't fix is usually taken from those bands, and is only rough.", "The change that spin–orbit coupling makes to the gap is from HSE06 made self-consistent with it.", "In our tests on 16 gaps under 4 eV, HSE06 with the coupling was 0.2 eV narrower than measured on average, and it can be 1 eV narrower in an ionic crystal.", "Coordinates of k are in the reciprocal axes of the conventional cell."], "structure": {"cell": {"a": 15.144, "b": 4.58, "c": 8.391, "beta": 124.4}, "sites": [["K", "4i", 0.4449, 0, 0.1967], ["Hg", "4i", 0.2007, 0, 0.2974], ["Te", "4i", 0.1739, 0, 0.6359], ["Se", "2a", 0, 0, 0]], "relaxed_in": "r²SCAN+rVV10", "starting_structure": "a calculated one from the Alexandria database"}, "values": {"band_gap_eV": 1.15, "gap_type": "indirect", "valence_top_at": "Γ", "conduction_bottom_at": "near k = (0.76, 0, 0.22)", "least_direct_gap_eV": 1.4, "least_direct_gap_at": "Γ", "band_gap_with_spin_orbit_eV": 0.95, "least_direct_gap_with_spin_orbit_eV": 1.18}, "ground_state": {"method": "r²SCAN+rVV10", "program": "dft", "energy_above_hull_meV_per_atom": 45, "band_gap_eV": 0.69, "band_gap_with_spin_orbit_eV": 0.56, "magnetic_order": "none"}, "run_times": {"this_property": ["HSE06 single point with band energies, 2 runs (7 atoms): 18 s (24 k-points, bands at 1 k-point) and 29 s (72 k-points, bands at 6 k-points) on 16 vCPUs (Intel Xeon).", "HSE06+SOC single point with band energies (7 atoms, 24 k-points, bands at 1 k-point): 91 s on 16 vCPUs (Intel Xeon).", "Together these used 37 vCPU-minutes."]}}